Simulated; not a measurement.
{"formula": "Co2Al3", "space_group": "I4/mmm", "property": "magnetocrystalline anisotropy and orbital moments", "method": {"name": "r²SCAN with spin–orbit coupling, in the projected form, by second variation, summed by tetrahedra", "program": "dft", "known_error": "On 20 ferromagnetic metals in our tests, given their measured structures and orders, it had the measured easy direction for 16 and the anisotropy constant within a factor of two for 10, but another order can reverse its sign. r²SCAN has no unique form for spins that can tilt. On 60 random magnets with small cells, in the DFT code but with smearing, older PAW data and coarser k-meshes, the spin–orbit part in its multicollinear form, which we trust less, differed from the projected form's by a median of 21%, and had the other sign for 6. In the projected form, second variation came within 10% of self-consistent runs for 56 of the 58 of those that had both."}, "notes": ["In the calculated order, spins are opposed in all of the Co–Co pairs at 2.86 Å and in none at 2.95 Å. The real crystal's pattern can be another.", "The anisotropy is for 0 K, and includes the dipolar energy. We haven't tested the orbital moments against measurements.", "The remaining notes are on the crystal's structure and ground state.", "r²SCAN puts the magnetic metals Cr, Fe and Co too low in energy beside many of their compounds, so one that has been made can seem unstable, most of all where that element is among its competing phases.", "r²SCAN can give a metal moments that are too large, or that the real one lacks, and can choose the wrong order."], "caution": "The crystal's structure or ground state is in some doubt; see the notes after the results.", "values": {"anisotropy_constant_MJ_per_m3": -0.13, "anisotropy_energy_meV_per_magnetic_atom": -0.024, "easy_plane_at_right_angles_to": "c", "direction_is_clear_of_the_k_point_error": true, "orbital_moments_μB": {"spins along c": {"Co": 0.028}, "spins along a": {"Co": 0.024}}}, "structure": {"cell": {"a": 2.949, "c": 14.02}, "sites": [["Co", "4e", 0, 0, 0.3981], ["Al", "2a", 0, 0, 0], ["Al", "4e", 0, 0, 0.1899]], "relaxed_in": "r²SCAN", "starting_structure": "a calculated one from the Alexandria database"}, "ground_state": {"method": "r²SCAN", "program": "dft", "energy_above_hull_meV_per_atom": 19, "magnetic_order": "antiferromagnetic", "kind_of_order_is_decided_in_this_method": false}, "notes_on_the_results": {"notes": ["Spin–orbit coupling is added to the collinear state by second variation. In r²SCAN the spin moments within atomic spheres are Co ±0.86 μB.", "The spins lie in the plane at right angles to c. Along c they cost 0.0239 meV per magnetic atom more, so K = −0.126 MJ/m³, to within about 0.016 from the k-points and how they are summed.", "In meV per magnetic atom, the energy along a less that along c is made of −0.0110 from spin–orbit coupling in second variation with smearing, −0.0054 from removing the smearing and −0.0074 from the dipolar fields between the atoms (without a sample's shape). Half the change in each element's spin–orbit energy is Co −0.0107, Al −0.0005. That splits what two elements cause together equally between them, and would add up to the first part if second order were exact.", "Orbital moments are means over a site's atoms, projected on orthogonalised (Löwdin) atomic orbitals, in second variation, and positive where parallel to the atom's spin.", "The dipolar part is summed over the spin density of the run without spin–orbit coupling. It leaves out each atom's field on itself, taking an atom to be all the points that lie nearest to it. With touching spheres as the atoms, it would be −0.0069 meV per magnetic atom, in place of −0.0074.", "In its projected form, r²SCAN sees the spin density only along the direction that is being tested, so a tilt of the spins away from that direction has no exchange field.", "The finest k-mesh has 4,056 points. The directions' energies are summed on it by tetrahedra, which have no smearing but converge more slowly with the k-mesh. The density, the spin and orbital moments and the elements' shares have a Gaussian smearing of 0.1 eV. The PAW data and the cutoff, of 561 eV, are the defaults of the DFT code.", "The remaining notes are on the crystal's structure and ground state.", "The magnetic order is undecided, since the lowest states are too close to rank with confidence."]}, "run_times": {"this_property": ["r²SCAN single point (10 atoms, 507 k-points, spin-polarised): 16 s on 4 vCPUs (Intel Xeon).", "NumPy and SciPy, dipolar sum over the spin density: 5 s on 4 vCPUs (Intel Xeon).", "r²SCAN single point with force-theorem magnetic anisotropy, continued from the converged state (10 atoms, 507 k-points, 4,056-point k-mesh for the non-self-consistent bands, spin-polarised): 3.5 min on 4 vCPUs (Intel Xeon).", "Together these used 15 vCPU-minutes."]}}